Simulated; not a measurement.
{"formula": "YAgSn", "space_group": "P6_3mc", "property": "phonon-limited electrical resistivity", "method": {"name": "Harmonic phonons and their coupling to the electrons by linear response in PBEsol, with spin–orbit coupling, and then the Boltzmann equation, whose result our own script scales to the converged plasma energy", "program": "dft", "known_error": "In our tests on 16 heavy metals it gave 0.6 to 1.3 times the measured resistivities, and typically 0.85 times."}, "notes": ["The mesh of phonons stands for a supercell 14 Å wide. The electrons' smearing of 0.4 eV, with which the phonons were calculated, can hide a weak charge-density wave. For the sums over the Fermi surface, the phonons and their coupling were interpolated onto a much denser mesh.", "The resistivity that is given without an axis is the inverse of the conductivity's mean over directions, the mean free path is a mean too, and the plasma energy a root mean square.", "In our tests on 19 superconductors, which were without spin–orbit coupling, λ in PBEsol missed the value inferred from experiment by a factor of 1.4 on average.", "It's in PBEsol since we don't run r²SCAN's linear response with spin–orbit coupling."], "caution": "Some of these results are doubtful; see the notes after them.", "values": {"resistivity_300K_microohm_cm": 28, "resistivity_by_axis_300K_microohm_cm": {"a": 22, "c": 60}, "resistivity_rise_300K_percent_per_K": 0.35, "resistivity_77K_microohm_cm": 5.1, "resistivity_of_8nm_wire_along_best_of_three_axes_300K_microohm_cm": 71, "current_weighted_mean_free_path_300K_nm": 26, "drude_lifetime_300K_fs": 43, "electronic_thermal_conductivity_by_wiedemann_franz_300K_W_per_m_K": 26, "plasma_energy_eV": 2.0, "plasma_energy_by_axis_eV": {"a": 2.3, "c": 1.4}, "root_mean_square_fermi_speed_1e6_m_per_s": 0.5, "states_of_both_spins_at_fermi_level_per_eV_per_atom": 0.15, "electron_phonon_coupling_lambda": 0.09, "transport_electron_phonon_coupling": 0.1, "phonon_energy_below_which_half_of_the_transport_coupling_lies_meV": 13, "phonon_energy_below_which_half_of_the_resistivity_at_77K_lies_meV": 11}, "structure": {"cell": {"a": 4.705, "c": 7.447}, "sites": [["Y", "2a", 0, 0, 0], ["Ag", "2b", "1/3", "2/3", 0.1854], ["Sn", "2b", "1/3", "2/3", 0.7806]], "relaxed_in": "r²SCAN", "starting_structure": "a calculated one from the Materials Project"}, "ground_state": {"method": "r²SCAN", "program": "dft", "energy_above_hull_meV_per_atom": 0, "magnetic_order": "none"}, "notes_on_the_results": {"notes": ["The values aren't for the structure given, but for the one to which it relaxes again in PBEsol without spin–orbit coupling, where its volume is 3.7% smaller.", "In μΩ cm, the resistivity is 1207 times the transport coupling, λ_tr, over the square of the plasma energy in eV, times 0.97 for how fully 300 K excites the phonons, and times 0.99 for the rest: the current favours the states that scatter least, and the bands change within kT of the Fermi level. The rise with temperature and the value at 77 K are by Ziman's formula, which at 77 K lay 10 to 80% above the full Boltzmann equation in our tests.", "The wire is a square one along a, the best of three directions at right angles, whose walls scatter every electron diffusely. Wires in other directions may differ: in our two tests on cubic metals, they gave up to 7% more in NiAl, and about twice as much in ReO₃.", "The mean free path isn't scaled to the converged plasma energy, and its convergence with the mesh for the Fermi surface wasn't checked. With an eighth of the points on the mesh for the Fermi surface, the resistivity comes out within 1%, and changes by up to 2% along single directions, and the wire's differs by 3%. The full mesh's density of states is within 3% of the converged one. The phonons' own mesh wasn't refined. At q = (0.5, 0, 0) and q = (0.5, 0, 0.5) in the reciprocal axes of the cell that is given, where a distortion would double the primitive cell, the phonons are merely interpolated, so an instability there could be missed.", "The remaining notes are on the crystal's structure and ground state.", "Learned potentials relaxed some other structures of this formula and put them higher, and DFT didn't calculate them, so one may still be lower."]}, "run_times": {"this_property": ["PBEsol single point, 2 runs (6 atoms): 3 s (75 k-points) and 6 s (847 k-points) on 4 vCPUs.", "PBEsol relaxation (6 atoms, 320 k-points, 6 steps): 9 s on 4 vCPUs (AMD EPYC 9R45).", "PBEsol+SOC DFPT electron–phonon coupling with its ground state, Boltzmann resistivity and Eliashberg equations (6 atoms, 144 k-points, 18-point q-mesh, 3,888-point fine k- and q-mesh): 19 min on 60 vCPUs (Intel Xeon).", "Together these used 19 vCPU-hours."]}}